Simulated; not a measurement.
{"formula": "C9H6N2O3", "space_group": "P2_1/c", "property": "relaxed structure and formation energy", "method": {"name": "r²SCAN+rVV10", "program": "dft", "known_error": "On molecular and organic crystals with hydrogen in our tests, none with a Hubbard U, it put 14 formation energies 0.1 eV per atom below their measured enthalpies, and made volumes 5% too small, on average. Its competing phases and elements may have used any of our builds. Put on one zero, their energies agreed within 0.13 meV per atom in nine of ten, but about one magnetic run in fifty ended in another state."}, "notes": ["The hull is built from a list of measured and predicted phases of these elements, in the same method. Most of those were relaxed by a learned potential and then loosely by DFT, which in a few left the potential's cell as it was.", "The formation energy leaves out zero-point energy, which matters with so much hydrogen.", "The cohesive energy is relative to free atoms, and not to free molecules.", "An organic compound can lie far above the hull and still keep, since its bonds change only over high barriers.", "The groups are judged by their atoms' distances, and leave out bonds to metals.", "A label such as C1 counts that element's sites, in the structure's order.", "The formation energy is relative to graphite, H₂ molecules, O₂ molecules and N₂ molecules.", "Our list of phases has no other structure of this formula, so none was compared.", "In a crystal of molecules, the gap in r²SCAN+rVV10 was typically 35 to 45% narrower than by G₀W₀ in our tests."], "structure": {"cell": {"a": 7.829, "b": 8.707, "c": 13.123, "beta": 121.64}, "sites": [["C", "4e", 0.0047, 0.0685, 0.138], ["C", "4e", 0.0688, 0.7005, 0.4317], ["C", "4e", 0.2487, 0.6981, 0.5385], ["C", "4e", 0.2779, 0.0735, 0.0047], ["C", "4e", 0.3421, 0.5842, 0.2857], ["C", "4e", 0.3586, 0.56, 0.577], ["C", "4e", 0.3887, 0.2104, 0.0421], ["C", "4e", 0.4239, 0.7168, 0.3562], ["C", "4e", 0.4495, 0.0503, 0.8175], ["H", "4e", 0.0166, 0.1944, 0.6019], ["H", "4e", 0.1412, 0.0647, 0.2251], ["H", "4e", 0.1924, 0.5909, 0.2069], ["H", "4e", 0.311, 0.6989, 0.091], ["H", "4e", 0.338, 0.6775, 0.8311], ["H", "4e", 0.3873, 0.1532, 0.764], ["O", "4e", 0.0306, 0.1848, 0.829], ["O", "4e", 0.2046, 0.0666, 0.4977], ["O", "4e", 0.3718, 0.1057, 0.4106], ["N", "4e", 0.0961, 0.0651, 0.8963], ["N", "4e", 0.3101, 0.1447, 0.4751]], "relaxed_in": "r²SCAN+rVV10", "before_relaxation": {"source": "a measured one from the Crystallography Open Database", "space_group": "P2_1/c", "cell": {"a": 7.856, "b": 8.813, "c": 13.476, "beta": 121.79}, "sites": [["C", "4e", 0.0048, 0.0677, 0.1399], ["C", "4e", 0.0695, 0.6983, 0.4283], ["C", "4e", 0.2463, 0.6946, 0.5329], ["C", "4e", 0.2731, 0.0751, 0.0019], ["C", "4e", 0.3523, 0.5874, 0.2895], ["C", "4e", 0.354, 0.5565, 0.5718], ["C", "4e", 0.3823, 0.2117, 0.0409], ["C", "4e", 0.4338, 0.7188, 0.358], ["C", "4e", 0.4565, 0.0457, 0.8231], ["H", "4e", 0.005, 0.209, 0.6], ["H", "4e", 0.1272, 0.0682, 0.2172], ["H", "4e", 0.2157, 0.5952, 0.2167], ["H", "4e", 0.3007, 0.714, 0.0797], ["H", "4e", 0.3617, 0.686, 0.8377], ["H", "4e", 0.4047, 0.135, 0.7777], ["O", "4e", 0.0235, 0.1853, 0.8291], ["O", "4e", 0.2002, 0.0668, 0.4976], ["O", "4e", 0.3644, 0.1073, 0.4112], ["N", "4e", 0.0926, 0.0655, 0.8951], ["N", "4e", 0.3054, 0.1442, 0.476]]}}, "values": {"formation_energy_eV_per_atom": -0.026, "energy_above_hull_meV_per_atom": 487, "cohesive_energy_eV_per_atom": 5.1, "band_gap_eV": 2.05, "gap_is_direct": false, "least_direct_gap_eV": 2.08, "density_g_per_cm3": 1.66, "volume_Å3_per_atom": 9.52, "magnetic_order": "none", "covalent_groups_of_non_metals_per_formula_unit": {"C9H6N2O3": 1}, "dimensions_of_bonding": 0, "is_polar": false, "nearest_neighbours_Å": {"C–H": 1.08, "O–N": 1.22, "C–C": 1.37}, "neighbours": {"C1": "1 H at 1.08 Å, 1 N at 1.34 Å and 1 C at 1.39 Å (N–C–C 122°)", "C2, C3, C5, C8 and C9": "1 H at 1.08 Å and 2 C at 1.37 to 1.41 Å (C–C–C 119 to 121°)", "C4 and C7": "1 N at 1.39 to 1.48 Å and 2 C at 1.37 to 1.42 Å", "C6": "3 C (2 at 1.41 and 1 at 1.42 Å)", "H1, H2, H3, H4, H5 and H6": "1 C at 1.08 Å", "O1, O2 and O3": "1 N at 1.22 to 1.29 Å", "N1": "1 O at 1.29 Å and 2 C at 1.34 and 1.39 Å", "N2": "2 O at 1.22 Å (125° apart) and 1 C at 1.48 Å"}, "lowest_mixture_of_other_formulas": [{"formula": "C", "share_of_atoms": 0.394}, {"formula": "NH4HCO3", "space_group": "Pccn", "share_of_atoms": 0.375, "formation_energy_eV_per_atom": -0.965, "structure_is_from": "the Materials Project"}, {"formula": "NH4CH2O2N", "space_group": "Ibam", "share_of_atoms": 0.206, "formation_energy_eV_per_atom": -0.731, "structure_is_from": "the Materials Project"}, {"formula": "N2", "space_group": "P4_2/mnm", "share_of_atoms": 0.025, "formation_energy_eV_per_atom": -0.047, "structure_is_from": "the Materials Project"}], "energy_above_that_mixture_meV_per_atom": 487}, "measured": ["Measured at 120 K: a = 7.856 Å, b = 8.813 Å, c = 13.476 Å and β = 121.79° (O'Leary and Wallis, CrystEngComm, 2007; COD 7202982). The relaxed volume is 4.0% smaller. In the measured cell, the relaxed fractional coordinates put every atom but H within 0.08 Å of its measured place, and every H within 0.23 Å. A measured place of H is often rough, above all where it was found with X-rays, which hardly see H and put it too near the atom that it is bonded to."], "notes_on_the_results": {"notes": ["DFT reaches this structure both by itself and after a learned potential has taken the relaxation's first steps. No distortion of lower symmetry was looked for, except any that an order of spins or orbitals brings, so the crystal may be unstable against one.", "The strongest bonds, judged by their lengths, form separate C₉H₆O₃N₂ groups, and the shortest contact between those is H–O at 2.17 Å. Between atoms other than H it is O–O at 2.82 Å.", "No moments survive from a start with parallel spins.", "The band gap is indirect, from Γ to the zone-boundary point k = (0.5, 0, 0). The least direct gap lies at Γ. Here k is in the reciprocal axes of the conventional cell."]}, "run_times": {"relaxation_and_ground_state": ["The learned potential PET-MAD, first guess at the structure, which DFT may not use (80 atoms): 39 s on 4 vCPUs (Intel Xeon).", "r²SCAN+rVV10 single point, 2 runs (80 atoms, 12 k-points, spin-polarised): 19 to 23 s each on 16 vCPUs (Intel Xeon).", "r²SCAN+rVV10 relaxation, 4 runs (80 atoms): from 15 s (60 k-points, 2 steps) to 26 s (12 k-points, 9 steps) on 16 vCPUs, summing to 81 s.", "r²SCAN+rVV10 single point with band energies, 2 runs (80 atoms, 12 k-points): 18 s (bands at 20 k-points) and 19 s (bands at 60 k-points) on 16 vCPUs.", "Together these used 45 vCPU-minutes."]}}